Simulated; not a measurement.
{"formula": "C18H8N5S2", "space_group": "P2_1/m", "property": "orbital make-up of the electronic states", "method": {"name": "r²SCAN+rVV10, with Löwdin's projections of the states", "program": "our DFT code", "known_error": "In our tests on 61 crystals, our DFT code and VASP agreed within 0.05 eV on a centre and 1 point on a share nine times in ten, but another choice of orbitals often changes a share by 10 to 60% of itself, and typically moves a centre by 0.1 eV, or by 0.3 for an early metal's d and 0.7 for a metal's p."}, "notes": ["Our DFT code projects the states on free atoms' orbitals, made orthogonal by Löwdin's method, and our own script averages over energy, so counts and shares are approximate.", "A shell's centre is the mean energy of the middle 80% of its filled states, over all its element's atoms, and its marks are the means around their 10% and 90% points. Its count includes its share of the bonds, so a formally empty shell has one too.", "Energies are from the Fermi level, and states are counted down to −12 eV. A shell may have gaps between its marks, so its centre is a mean and needn't be a level. Weight in a distant band can pull a mark far out, and the centre too.", "Densities of states are of both spins, and are converged to about 5%, except beside narrow peaks and in dips. Those at the Fermi level are averaged over about 0.1 eV, so beside a steep edge they take in its tail.", "The rest of the states lies in shells that aren't named, such as most elements' outer s, or in no orbital, as between the atoms.", "The remaining notes are on the crystal's structure and ground state.", "Without a U, r²SCAN+rVV10 can turn an insulating salt or complex with moments into a metal."], "caution": "Some of these results are doubtful; see the notes after them.", "structure": {"cell": {"a": 3.693, "b": 12.375, "c": 16.222, "beta": 97.47}, "sites": [["C", "2e", 0.1206, 0.25, 0.2761], ["C", "2e", 0.2878, 0.25, 0.2024], ["C", "2e", 0.6117, 0.25, 0.0542], ["C", "2e", 0.7804, 0.25, 0.9812], ["C", "4f", 0.0289, 0.1533, 0.314], ["C", "4f", 0.1299, 0.6541, 0.0584], ["C", "4f", 0.3691, 0.1513, 0.1638], ["C", "4f", 0.3979, 0.1929, 0.6493], ["C", "4f", 0.4565, 0.6932, 0.4896], ["C", "4f", 0.4732, 0.6511, 0.9076], ["C", "4f", 0.4701, 0.1353, 0.5791], ["H", "4f", 0.3009, 0.0751, 0.1908], ["H", "4f", 0.4115, 0.5748, 0.9356], ["H", "4f", 0.394, 0.6503, 0.5441], ["H", "4f", 0.4719, 0.0479, 0.5802], ["N", "2e", 0.2776, 0.25, 0.7936], ["N", "4f", 0.0486, 0.5776, 0.0931], ["N", "4f", 0.0494, 0.5735, 0.6548], ["S", "4f", 0.3152, 0.1389, 0.7433]], "relaxed_in": "r²SCAN+rVV10", "starting_structure": "a measured one from the Crystallography Open Database"}, "values": {"filled_shells": {"C 2p": {"electrons_per_atom": 2.6, "centre_eV": -5.92, "lower_mark_eV": -10.5, "upper_mark_eV": -2.5}, "H 1s": {"electrons_per_atom": 0.7, "centre_eV": -6.78, "lower_mark_eV": -10.2, "upper_mark_eV": -4.2}, "N 2p": {"electrons_per_atom": 3.5, "centre_eV": -4.5, "lower_mark_eV": -6.6, "upper_mark_eV": -2.8}, "S 3p": {"electrons_per_atom": 3.2, "centre_eV": -5.6, "lower_mark_eV": -9.5, "upper_mark_eV": -2.6}}, "states_at_the_fermi_level_per_eV_per_atom": 0.12, "mean_states_per_eV_per_atom_in_ranges_from_the_fermi_level": {"−1.5 to 0 eV": 0.061, "−0.3 to 0 eV": 0.1, "0 to 0.3 eV": 0.08, "0 to 1.5 eV": 0.061}, "shares_at_the_fermi_level_percent": {"C 2p": 44, "N 2p": 32, "S 3p": 22, "the rest": 3}, "states_at_the_fermi_level_per_eV_per_atom_of_its_element": {"C 2p": 0.094, "H 1s": 0.001, "N 2p": 0.24, "S 3p": 0.42}}, "ground_state": {"method": "r²SCAN+rVV10", "program": "our DFT code", "energy_above_hull_meV_per_atom": 371, "magnetic_order": "ferromagnetic", "kind_of_order_is_decided_in_this_method": false}, "notes_on_the_results": {"notes": ["What a shell has below the lowest energy that is counted, as in the 2s bands of N, O and F, is left out, so its count can be short. That limit may run through a band here, so the marks and centres of C 2p and H 1s may depend on it.", "Within 1.5 eV of the Fermi level the density of states, per eV and atom and averaged over about 0.1 eV, is highest (0.27) at −1.25 eV. It stays above half of that from −1.38 to −1.18 eV. Within 1.5 eV of the Fermi level it is lowest (0.000) at the upper end of that range.", "The remaining notes are on the crystal's structure and ground state.", "Its volume ends 6% smaller than in the measured structure from which it began. The calculation leaves out thermal and zero-point expansion.", "The magnetic order is undecided, since no order with opposed spins was tried. DFT often gives a metal weak moments that the real one lacks, so this one's may not be real.", "The ground state's Fermi level lies about 0.2 eV above a gap of about 0.9 eV, with 2 electrons between them for every 66 atoms, and about 0.9 eV below a gap of about 1.5 eV, with 6 holes between them for every 66 atoms."]}, "run_times": {"this_property": ["Our DFT code, r²SCAN+rVV10 single point with density of states (66 atoms, 90 k-points, 432-point k-mesh for the density of states, spin-polarised): 10 min on 16 vCPUs (Intel Xeon)."]}}